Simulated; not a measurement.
{"formula": "HgP2", "space_group": "Pna2_1", "property": "phonon spectrum", "method": {"name": "harmonic phonons by finite displacements in r²SCAN", "program": "The DFT code for the forces and phonopy 4.13 for the interpolation, with our own scripts for the force constants and sums", "known_error": "In our tests of r²SCAN on insulators without moments, the highest optical frequency at Γ, without any longitudinal shift, was typically 1.3% from the measured one (91 crystals) and the entropy at 298 K 1.2% (62), with nine in ten within about 6 and 4%, but one soft polar mode was 30% too low."}, "notes": ["The force constants are from frozen waves at 10 distinct wavevectors, on a superlattice that is at least 14 Å across.", "The LO–TO splitting is from Born charges and ε∞ found by perturbation theory with r²SCAN.", "The optical frequencies at Γ are without the shift of the longitudinal modes.", "The sums over the modes are given whether or not the crystal survives to each temperature, and leave out anharmonicity and thermal expansion.", "An instability between the calculated wavevectors could be missed, as could a weak one to a uniform strain.", "The Debye temperature is that of a Debye spectrum with the same mean frequency, and can lie far from the usual one, which rests on the sound waves.", "The dispersion's lines are in the reciprocal axes of the conventional cell, and run from Γ up to the wave that doubles the primitive cell. A point with * is interpolated, which is least sure for the lowest branches, and can make a real mode imaginary. At ζ = 0 the longitudinal modes have their shift for that direction.", "Wavevectors q are in the reciprocal axes of the conventional cell.", "The values leave out spin–orbit coupling.", "The remaining notes are on the crystal's structure and ground state.", "The gap in r²SCAN is typically 20 to 30% too narrow, by our tests."], "structure": {"cell": {"a": 9.863, "b": 5.447, "c": 5.154}, "sites": [["Hg", "4a", 0.1582, 0.1092, 0], ["P", "4a", 0.0082, 0.7289, 0.1547], ["P", "4a", 0.1195, 0.437, 0.3492]], "relaxed_in": "r²SCAN", "starting_structure": "a calculated one from the Open Quantum Materials Database"}, "values": {"has_imaginary_modes": false, "highest_frequency_cm-1": 464, "optical_frequencies_at_gamma_cm-1": [41, 42, 43, 45, 46, 51, 51, 62, 94, 104, 109, 148, 156, 174, 199, 236, 239, 285, 289, 292, 292, 303, 322, 323, 328, 403, 404, 437, 440, 441, 441, 454, 462], "highest_longitudinal_frequency_at_gamma_cm-1": 464, "frequencies_at_zone_boundary_cm-1": {"q = (1/2, 1/2, 1/2)": [29, 29, 37, 37, 53, 53, 56, 56, 67, 67, 75, 75, 143, 143, 156, 156, 221, 221, 237, 237, 276, 276, 282, 282, 326, 326, 327, 327, 418, 418, 419, 419, 450, 450, 450, 450], "q = (1/2, 0, 0)": [32, 32, 33, 33, 44, 44, 47, 47, 56, 56, 71, 71, 109, 109, 154, 154, 191, 191, 237, 237, 285, 285, 294, 294, 312, 312, 328, 328, 404, 404, 440, 440, 441, 441, 457, 457], "q = (0, 1/2, 0)": [33, 33, 41, 41, 47, 47, 53, 53, 62, 62, 85, 85, 126, 126, 177, 177, 205, 205, 238, 238, 283, 283, 287, 287, 308, 308, 326, 326, 403, 403, 431, 431, 443, 443, 455, 455], "q = (1/2, 1/2, 0)": [34, 34, 41, 41, 46, 46, 55, 55, 56, 56, 89, 89, 127, 127, 175, 175, 206, 206, 237, 237, 284, 284, 287, 287, 307, 307, 326, 326, 403, 403, 431, 431, 444, 444, 456, 456], "q = (0, 0, 1/2)": [34, 34, 36, 36, 53, 53, 55, 55, 66, 66, 72, 72, 156, 156, 163, 163, 215, 215, 228, 228, 272, 272, 278, 278, 320, 320, 326, 326, 411, 411, 413, 413, 452, 452, 454, 454], "q = (1/2, 0, 1/2)": [34, 34, 34, 34, 53, 53, 53, 53, 69, 69, 69, 69, 160, 160, 160, 160, 222, 222, 222, 222, 275, 275, 275, 275, 323, 323, 323, 323, 412, 412, 412, 412, 453, 453, 453, 453], "q = (0, 1/2, 1/2)": [36, 36, 37, 37, 51, 51, 59, 59, 64, 64, 75, 75, 151, 151, 154, 154, 220, 220, 236, 236, 276, 276, 282, 282, 321, 321, 333, 333, 416, 416, 422, 422, 448, 448, 451, 451]}, "dispersion_cm-1": {"(ζ, 0, 0)": {"ζ = 0": [0, 0, 0, 41, 43, 45, 45, 46, 51, 51, 62, 94, 104, 109, 148, 159, 187, 199, 236, 239, 285, 289, 292, 293, 303, 322, 323, 328, 403, 404, 437, 440, 441, 441, 455, 462], "ζ = 1/4*": [19, 19, 32, 39, 41, 45, 46, 47, 52, 52, 61, 89, 106, 109, 150, 157, 188, 196, 236, 238, 284, 287, 293, 294, 306, 318, 326, 328, 403, 404, 438, 440, 440, 441, 455, 461], "ζ = 1/2": [32, 32, 33, 33, 44, 44, 47, 47, 56, 56, 71, 71, 109, 109, 154, 154, 191, 191, 237, 237, 285, 285, 294, 294, 312, 312, 328, 328, 404, 404, 440, 440, 441, 441, 457, 457]}, "(0, ζ, 0)": {"ζ = 0": [0, 0, 0, 41, 42, 43, 46, 47, 51, 51, 62, 94, 104, 109, 156, 164, 174, 200, 236, 239, 285, 289, 292, 292, 303, 322, 323, 330, 403, 404, 437, 440, 441, 441, 454, 464], "ζ = 1/4*": [27, 31, 39, 41, 45, 46, 49, 50, 54, 58, 66, 93, 116, 117, 169, 173, 180, 203, 238, 239, 282, 288, 289, 291, 303, 318, 323, 329, 403, 404, 434, 435, 442, 443, 455, 460], "ζ = 1/2": [33, 33, 41, 41, 47, 47, 53, 53, 62, 62, 85, 85, 126, 126, 177, 177, 205, 205, 238, 238, 283, 283, 287, 287, 308, 308, 326, 326, 403, 403, 431, 431, 443, 443, 455, 455]}, "(0, 0, ζ)": {"ζ = 0": [0, 0, 0, 41, 42, 43, 45, 46, 51, 51, 62, 94, 109, 113, 148, 156, 174, 199, 239, 241, 285, 289, 292, 292, 303, 322, 324, 328, 403, 404, 437, 440, 441, 441, 454, 462], "ζ = 1/4*": [29, 32, 38, 41, 42, 48, 51, 51, 55, 60, 64, 84, 130, 131, 158, 166, 183, 203, 237, 244, 274, 276, 287, 288, 313, 323, 325, 326, 404, 405, 427, 430, 445, 446, 456, 461], "ζ = 1/2": [34, 34, 36, 36, 53, 53, 55, 55, 66, 66, 72, 72, 156, 156, 163, 163, 215, 215, 228, 228, 272, 272, 278, 278, 320, 320, 326, 326, 411, 411, 413, 413, 452, 452, 454, 454]}}, "density_of_states": {"bin_width_cm-1": 25, "percent_of_modes": [0, 15, 15, 3, 2, 3, 6, 2, 4, 5, 3, 8, 6, 5, 0, 0, 8, 9, 6]}, "mean_frequency_cm-1": 222, "mean_frequency_by_element_cm-1": {"Hg": 63, "P": 301}, "debye_temperature_of_the_mean_frequency_K": 425, "widest_gap_cm-1": 70, "branch_groups": [{"branches": 12, "range_cm-1": [0, 94], "kinetic_energy_percent": {"Hg": 93}}, {"branches": 8, "range_cm-1": [104, 254], "kinetic_energy_percent": {"P": 92}}, {"branches": 4, "range_cm-1": [264, 294], "kinetic_energy_percent": {"P": 97}}, {"branches": 4, "range_cm-1": [303, 333], "kinetic_energy_percent": {"P": 97}}, {"branches": 8, "range_cm-1": [403, 464], "kinetic_energy_percent": {"P": 100}}], "zero_point_energy_meV_per_atom": 41.2, "vibrational_free_energy_meV_per_atom": {"50 K": 40, "100 K": 35, "200 K": 14, "298 K": -15, "600 K": -147, "1000 K": -380}, "vibrational_entropy_J_per_K_mol_atoms": {"50 K": 6.5, "100 K": 13.6, "200 K": 24.8, "298 K": 33.1, "600 K": 49.4, "1000 K": 61.9}, "isochoric_heat_capacity_J_per_K_mol_atoms": {"50 K": 7.9, "100 K": 12.9, "200 K": 19.4, "298 K": 22.0, "600 K": 24.1, "1000 K": 24.6}, "isochoric_specific_heat_at_298_K_J_per_g_K": 0.251, "mean_on_site_force_constant_N_per_m": {"Hg": 74, "P": 189}, "rms_displacement_along_one_axis_at_298_K_Å": {"Hg": 0.13, "P": 0.093}, "rms_displacement_along_one_axis_at_0_K_Å": {"Hg": 0.041, "P": 0.049}, "rms_displacement_by_axis_at_298_K_Å": {"Hg": {"a": 0.125, "b": 0.131, "c": 0.133}, "P": {"a": 0.095, "b": 0.092, "c": 0.092}}}, "ground_state": {"method": "r²SCAN", "program": "dft", "energy_above_hull_meV_per_atom": 0, "magnetic_order": "none"}, "notes_on_the_results": {"notes": ["The zone's boundary is listed only where a wave doubles the cell. The softest mode there has 91% of its kinetic energy on Hg. Hg moves furthest."]}, "run_times": {"this_property": ["r²SCAN single point (12 atoms, 128 k-points): 28 s on 4 vCPUs (AMD EPYC).", "r²SCAN single point, 81 runs: from 8 s (12 atoms, 128 k-points) to 40 s (24 atoms, 64 k-points) on 16 vCPUs (AMD EPYC), summing to 28 min.", "r²SCAN single point, 36 runs (48 atoms, 32 k-points): 33 to 83 s each on 16 vCPUs (AMD EPYC), summing to 38 min.", "r²SCAN DFPT permittivity and Born charges with their ground state (12 atoms, 72 k-points, 196-point k-mesh for the density and further k-points of its own for the field's response): 58 s on 16 vCPUs (AMD EPYC).", "phonopy, phonon spectrum and thermal properties from given force constants (12 atoms): 3 s on 4 vCPUs (AMD EPYC).", "phonopy, phonon density of states from given force constants (12 atoms): 2 s on 4 vCPUs (AMD EPYC).", "phonopy, phonon dispersion from given force constants (12 atoms): 2 s on 4 vCPUs (AMD EPYC).", "Together these used 18 vCPU-hours."]}}